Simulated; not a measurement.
{"formula": "Zr3Zn2Al4", "space_group": "C2/m", "property": "relaxed structure and formation energy", "method": {"name": "r²SCAN", "program": "dft", "known_error": "On alloys and other crystals with few anions or none in our tests, it missed measured formation enthalpies by 0.05 eV per atom and volumes by 1.5% on average. Its competing phases and elements may have used any of our builds. Put on one zero, their energies agreed within 0.13 meV per atom in nine of ten, but about one magnetic run in fifty ended in another state."}, "notes": ["A learned potential took the relaxation's first steps, and DFT finished it. No distortion of lower symmetry was looked for, except any that an order of spins or orbitals brings, so the crystal may be unstable against one.", "The hull is built from a list of measured and predicted phases of these elements, in the same method. Most of those were relaxed by a learned potential and then loosely by DFT, which in a few left the potential's cell as it was.", "In our tests the cohesive energies of 22 transition metals missed by 0.4 eV per atom on average, and a compound carries its elements' errors in proportion.", "The states at the Fermi level are averaged over about 0.1 eV.", "A label such as Zr1 counts that element's sites, in the structure's order.", "The formation energy is relative to ω-Zr (lower in r²SCAN than its usual form), hcp Zn and fcc Al.", "Our list of phases has no other structure of this formula, so none was compared."], "structure": {"cell": {"a": 9.91, "b": 4.349, "c": 8.187, "beta": 116.18}, "sites": [["Zr", "2a", 0, 0, 0], ["Zr", "4i", 0.3357, 0, 0.3325], ["Zn", "4i", 0.385, 0, 0.7174], ["Al", "4i", 0.0585, 0, 0.388], ["Al", "4i", 0.2781, 0, 0.9402]], "relaxed_in": "r²SCAN", "before_relaxation": {"source": "a calculated one from the Alexandria database", "space_group": "C2/m", "cell": {"a": 9.958, "b": 4.375, "c": 8.239, "beta": 116.4}, "sites": [["Zr", "2a", 0, 0, 0], ["Zr", "4i", 0.3358, 0, 0.3326], ["Zn", "4i", 0.3852, 0, 0.718], ["Al", "4i", 0.0583, 0, 0.3882], ["Al", "4i", 0.2779, 0, 0.9401]]}}, "values": {"formation_energy_eV_per_atom": -0.52, "energy_above_hull_meV_per_atom": 40, "cohesive_energy_eV_per_atom": 4.34, "band_gap_eV": 0.0, "states_at_fermi_level_per_eV_per_atom": 0.29, "unenhanced_sommerfeld_coefficient_mJ_per_K2_per_mol_of_atoms": 0.68, "density_g_per_cm3": 5.37, "volume_Å3_per_atom": 17.59, "magnetic_order": "none", "dimensions_of_bonding": 3, "is_polar": false, "nearest_neighbours_Å": {"Zn–Al": 2.48, "Zr–Al": 2.96}, "neighbours": {"Zr1": "8 Al (2 at 2.97, 4 at 2.98 and 2 at 3.00 Å), 4 Zn at 3.01 Å and 2 Zr at 3.24 Å", "Zr2": "8 Al at 2.96 to 3.00 Å, 4 Zn (2 at 2.97 and 2 at 2.98 Å) and 2 Zr at 3.20 and 3.24 Å", "Zn": "4 Al (1 at 2.48, 2 at 2.49 and 1 at 3.17 Å) and 6 Zr (2 at 2.97, 2 at 2.98 and 2 at 3.01 Å)", "Al1": "3 Zn (2 at 2.49 and 1 at 3.17 Å), 2 Al at 2.57 and 3.23 Å and 6 Zr (1 at 2.97, 1 at 2.98 and 4 at 2.99 Å)", "Al2": "1 Zn at 2.48 Å, 3 Al (2 at 2.55 and 1 at 3.23 Å) and 6 Zr (2 at 2.96, 2 at 2.98 and 2 at 3.00 Å)"}, "lowest_mixture_of_other_formulas": [{"formula": "Zr2ZnAl3", "space_group": "R-3m", "share_of_atoms": 0.667, "formation_energy_eV_per_atom": -0.582, "structure_is_from": "the Materials Project"}, {"formula": "ZrZnAl", "space_group": "Imma", "share_of_atoms": 0.333, "formation_energy_eV_per_atom": -0.517, "structure_is_by_analogy": true}], "energy_above_that_mixture_meV_per_atom": 40}, "notes_on_the_results": {"notes": ["No lower state came from starting with parallel spins.", "Its electrons could fill whole bands, but these overlap the next by at least 0.93 eV."]}, "run_times": {"relaxation_and_ground_state": ["The learned potential PET-MAD, first guess at the structure, which DFT may not use (9 atoms): 8 s on 4 vCPUs (AMD EPYC).", "r²SCAN single point, 2 runs (9 atoms): 9 s (240 k-points, light settings) and 10 s (72 k-points, spin-polarised) on 4 vCPUs (AMD EPYC).", "r²SCAN single point, 3 runs (9 atoms): from 7 s (240 k-points, spin-polarised, light settings) to 10 s (576 k-points) on 16 vCPUs (AMD EPYC), summing to 25 s.", "r²SCAN relaxation (9 atoms, 240 k-points, 5 steps): 10 s on 16 vCPUs (AMD EPYC).", "r²SCAN single point with band energies (9 atoms, 288 k-points, bands at 414 k-points): 10 s on 16 vCPUs (AMD EPYC).", "Together these used 14 vCPU-minutes."]}}